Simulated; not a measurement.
{"formula": "BaCrSi4O10", "space_group": "P4/ncc", "property": "altermagnetism and spin splitting", "method": {"name": "r²SCAN+U (U = 1 eV on Cr)", "program": "dft", "known_error": "Its classing of a given order agreed with a second analysis for all 137 antiferromagnets in our tests, so it is as sure as the calculated order and structure."}, "notes": ["These values belong to the calculated collinear order, which may well not be the real one, and another order would have others.", "The remaining notes are on the crystal's structure and ground state.", "In our tests on oxides, the gap in r²SCAN with a U missed measured ones by 0.5 eV on average, and was about as often too wide as too narrow.", "r²SCAN+U can choose the wrong magnetic order, or give one to a crystal that really has none."], "caution": "Some of these results are doubtful; see the notes after them.", "structure": {"origin_choice": 2, "cell": {"a": 7.546, "c": 16.19}, "sites": [["Ba", "4b", 0.75, 0.25, 0], ["Cr", "4c", 0.25, 0.25, 0.0924], ["Si", "16g", 0.0174, 0.0664, 0.3456], ["O", "8f", 0.5285, 0.4715, 0.25], ["O", "16g", 0.0035, 0.2206, 0.8631], ["O", "16g", 0.0235, 0.1139, 0.0903]], "relaxed_in": "r²SCAN+U (U = 1 eV on Cr)", "starting_structure": "a measured one from the Crystallography Open Database"}, "values": {"is_altermagnet": false, "largest_spin_moment_within_a_sphere_μB": 3.01, "best_other_order_less_best_altermagnet_meV_per_magnetic_atom": -0.1}, "ground_state": {"method": "r²SCAN+U", "program": "dft", "energy_above_hull_meV_per_atom": 6, "magnetic_order": "antiferromagnetic", "kind_of_order_is_decided_in_this_method": false}, "notes_on_the_results": {"notes": ["In the calculated order, spins are opposed in all of the Cr–Cr pairs at 6.12 Å and in all at 7.38 Å. The real crystal's pattern can be another.", "It isn't an altermagnet, since an inversion takes one spin's atoms to the other's, which makes the two spins' bands the same at every k-point. Of the orders that were searched, the best altermagnet lies within 0.5 meV per Cr of it, which is too close to rank. That compares the best order of each sort on the structure and k-points of the search's rougher runs, and so leaves out what each gains by relaxing.", "The remaining notes are on the crystal's structure and ground state.", "The magnetic order is undecided, since the lowest states are too close to rank with confidence.", "The gap depends on the order: in r²SCAN+U and on the same k-points, another state, with a net moment of 4.0 μB per formula unit, has a gap that is 0.21 eV narrower."]}}